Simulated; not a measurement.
{"material": "PtHg", "space_group": "P4/mmm (123)", "method": "Plane-wave PAW DFT in our DFT code, on a perfect, fully ordered crystal, which may really be disordered, or stable only at another pressure or temperature. The main method, r²SCAN, relaxed it at 0 K within its space group, and searched its primitive cell for a lower electronic or magnetic state. Its Fermi surface is in r²SCAN, PBEsol, LAK (the meta-GGA of Lebeda, Aschebrock and Kümmel), HSE06 and r²SCAN with spin–orbit coupling, all from that structure and any moments, with no further search. Spin–orbit coupling is left out unless it's named. The interpolated bands were cut into sheets at a row of energies, for a thermal mean at 295 K, and Chambers's formula was summed over the electrons' semiclassical orbits on them, without magnetic breakdown. Except in any section on phonons, the scattering isn't calculated. Every state is assumed to have either the same mean free path λ or the same relaxation time, whose size then cancels from the weak-field Hall coefficient.", "definitions": "The Hall tensor R is that of E = (R B) × J, and is negative for electrons. Its mean is a third of its trace. The Hall density is 1/|eR|, from that mean, and counts the carriers only for a single round pocket. ρλ is the resistivity times an equal path, and its mean is that of the mean conductivity. The Hall mobility is the size of the mean R over the mean resistivity, so in an anisotropic metal it mixes directions. It's left out where the anisotropy is extreme, or puts it above the mobility for every choice of axes. The ballistic conductance is per area of the named plane. x lies along a, y in the plane of a and b, and z at right angles to both.", "tests": "Our tests, as shares of a Hall tensor's largest component (or of 0.5e-10 m³/C, if that is more), for assumed scattering: in the main method, finer meshes and sheets moved about 4,000 metals' tensors at 0 K by a median 0.3%, about one in 100 by over 10%, and the worst by 56%. Our own sum over the triangles stands in for the orbits where the usual sheets failed, where ρλ differs over tenfold between directions, or where the tensors at 0 and 295 K lie very far apart. In PBEsol, VASP with BoltzTraP2 repeated 131 cells of up to 8 atoms within a median 2.5% for equal paths and 5% for equal times, though a tenth were over about 20% off, and the worst 73%. The finer settings moved the mean transverse magnetoresistance at 100 T nm by a median 0.3% of itself and up to 20%, where it's over 0.001%. HSE06's k-mesh is twice as coarse as the others', and neither it nor the phonons' meshes were tested.", "lab_check": "Our Hall coefficients missed their lab check, which was fixed beforehand for equal paths. In 15 nonmagnetic compounds at room temperature, two of them silicides and none an aluminide, the main method's differed from the measured ones by a median 59%, with one sign wrong, and 5 of 14 elements' signs were wrong too. For equal times the compounds' differed by 57%, with no sign wrong. With the phonons' own scattering they differed by 39%, with no sign wrong, in the 14 that gave a value. Most of the measurements are of films or were read off figures, and three doubtful ones were left out. Other studies of three of our worst misses, which we looked for only afterwards, differ from those used by up to tenfold and lie nearer to ours, so these figures may overstate our errors up to twofold.", "series": ["The Hg–Pt system: Hall coefficients", "Crystals in P4/mmm with 1 Pt and 1 X in the primitive cell: Hall coefficients"], "doubts": ["Some of these results are doubtful; see the notes after them."], "with_the_phonons'_scattering": {"method": "The linearised Boltzmann equation was solved at 295 K, at each functional's own 0 K lattice and without spin–orbit coupling, with harmonic phonons and their couplings from density-functional perturbation theory. It leaves out thermal expansion, anharmonicity, defects and all other scattering. The mean free path is ρλ over the resistivity, averaged over three axes.", "by_method": {"r²SCAN": {"Hall_coefficient_1e-10_m3_C": {"field along a": -0.713, "field along c": 0.646, "mean": -0.26}, "resistivity_uohm_cm": {"along a": 6.14, "along c": 2.95, "mean": 4.51}, "mean_free_path_nm": 26.3, "Hall_mobility_cm2_V_s": 5.8, "cell_lengths_A": [3.003, 3.003, 3.904]}, "PBEsol": {"Hall_coefficient_1e-10_m3_C": {"field along a": -0.57, "field along c": 0.839, "mean": -0.1}, "resistivity_uohm_cm": {"along a": 5.46, "along c": 2.66, "mean": 4.04}, "mean_free_path_nm": 28.4, "Hall_mobility_cm2_V_s": 2.5, "cell_lengths_A": [2.975, 2.975, 3.876]}, "RPBE": {"Hall_coefficient_1e-10_m3_C": {"field along a": -0.826, "field along c": 0.566, "mean": -0.362}, "resistivity_uohm_cm": {"along a": 7.7, "along c": 3.62, "mean": 5.6}, "mean_free_path_nm": 21.8, "Hall_mobility_cm2_V_s": 6.5, "cell_lengths_A": [3.055, 3.055, 3.976]}}, "the_resistivity's_lab_check": "This method missed its lab check. At room temperature the main method differed from the measured phonon-limited resistivities of 10 compounds by a factor of 1.6 on average (7 too low). Studies of one compound can differ by 70%. It differed from 16 less certain values, most of which include defects' resistance, by a factor of 1.9 on average (15 too low)."}, "Hall_coefficient_at_295_K_for_assumed_scattering_1e-10_m3_C": {"r²SCAN": {"equal_mean_free_paths": {"field along a": -0.441, "field along c": 2.6, "mean": 0.574}, "equal_relaxation_times": {"field along a": -0.403, "field along c": 1.18, "mean": 0.126}}, "PBEsol": {"equal_mean_free_paths": {"field along a": -0.253, "field along c": 3.12, "mean": 0.873}, "equal_relaxation_times": {"field along a": -0.321, "field along c": 1.24, "mean": 0.199}}, "LAK": {"equal_mean_free_paths": {"field along a": -0.561, "field along c": 2.1, "mean": 0.326}, "equal_relaxation_times": {"field along a": -0.494, "field along c": 1.13, "mean": 0.047}}, "HSE06": {"equal_mean_free_paths": {"field along a": -0.494, "field along c": 2.04, "mean": 0.35}, "equal_relaxation_times": {"field along a": -0.434, "field along c": 1.23, "mean": 0.121}}, "r²SCAN with spin–orbit coupling": {"equal_mean_free_paths": {"field along a": -0.285, "field along c": 1.84, "mean": 0.423}, "equal_relaxation_times": {"field along a": -0.14, "field along c": 1.42, "mean": 0.381}}}, "its_mean_for_equal_paths": {"sign": "All 5 methods with a value have it positive, though they share that assumption.", "range_across_methods_1e-10_m3_C": 0.547, "as_percent_of_their_mean_size": 110.0}, "by_band_in_r²SCAN_for_equal_paths": {"about": "The bands near the Fermi level, upwards in energy, but for those with next to no part. Two that a screw axis sticks together on a face of the zone count as one.", "bands": [{"percent_of_the_conductivity": 0.8, "part_of_the_mean_Hall_coefficient_1e-10_m3_C": 0.258}, {"percent_of_the_conductivity": 48.3, "part_of_the_mean_Hall_coefficient_1e-10_m3_C": 1.39}, {"percent_of_the_conductivity": 50.9, "part_of_the_mean_Hall_coefficient_1e-10_m3_C": -1.08}]}, "magnetoresistance": {"about": "The rise of the resistivity in a field, in % and to no finer than 0.001, for equal paths. It depends only on the field times the path. A mean is over fields and currents along x, y and z. These values have no lab check.", "transverse_mean": {"r²SCAN": {"100 T nm": 0.45, "1000 T nm": 16.0}, "PBEsol": {"100 T nm": 0.49, "1000 T nm": 16.0}, "LAK": {"100 T nm": 0.41, "1000 T nm": 15.0}, "HSE06": {"100 T nm": 0.41, "1000 T nm": 15.0}, "r²SCAN with spin–orbit coupling": {"100 T nm": 0.3, "1000 T nm": 14.0}}, "longitudinal_mean": {"r²SCAN": {"100 T nm": 0.095, "1000 T nm": 1.8}, "PBEsol": {"100 T nm": 0.092, "1000 T nm": 1.8}, "LAK": {"100 T nm": 0.099, "1000 T nm": 1.9}, "HSE06": {"100 T nm": 0.096, "1000 T nm": 1.8}, "r²SCAN with spin–orbit coupling": {"100 T nm": 0.061, "1000 T nm": 1.5}}, "in_r²SCAN_at_100_T_nm": {"field along x": {"current along x": 0.1, "current along y": 0.42, "current along z": 0.38}, "field along y": {"current along x": 0.42, "current along y": 0.1, "current along z": 0.38}, "field along z": {"current along x": 0.55, "current along y": 0.55, "current along z": 0.079}}}, "Fermi_surface": {"r²SCAN": {"rho_lambda_1e-16_ohm_m2": {"along a": 15.0, "along c": 8.8, "mean": 12.2}, "mean_speed_1e5_m_s": 12.1, "ballistic_conductance_1e15_S_m2": {"(001)": 0.799, "(100)": 0.597, "(110)": 0.512, "(101)": 0.602, "(111)": 0.581}}, "PBEsol": {"rho_lambda_1e-16_ohm_m2": {"along a": 15.0, "along c": 8.68, "mean": 12.1}, "mean_speed_1e5_m_s": 11.2, "ballistic_conductance_1e15_S_m2": {"(001)": 0.806, "(100)": 0.599, "(110)": 0.517, "(101)": 0.608, "(111)": 0.586}}, "LAK": {"rho_lambda_1e-16_ohm_m2": {"along a": 15.0, "along c": 8.89, "mean": 12.2}, "mean_speed_1e5_m_s": 12.4, "ballistic_conductance_1e15_S_m2": {"(001)": 0.793, "(100)": 0.597, "(110)": 0.51, "(101)": 0.602, "(111)": 0.578}}, "HSE06": {"rho_lambda_1e-16_ohm_m2": {"along a": 15.5, "along c": 8.62, "mean": 12.2}, "mean_speed_1e5_m_s": 14.1, "ballistic_conductance_1e15_S_m2": {"(001)": 0.808, "(100)": 0.587, "(110)": 0.501, "(101)": 0.6, "(111)": 0.577}}, "r²SCAN with spin–orbit coupling": {"rho_lambda_1e-16_ohm_m2": {"along a": 15.8, "along c": 8.81, "mean": 12.5}, "mean_speed_1e5_m_s": 11.3, "ballistic_conductance_1e15_S_m2": {"(001)": 0.789, "(100)": 0.574, "(110)": 0.491, "(101)": 0.589, "(111)": 0.565}}}, "at_0_K": {"Hall_coefficient_1e-10_m3_C": {"r²SCAN": {"equal_mean_free_paths": {"field along a": -0.455, "field along c": 1.9, "mean": 0.328}, "equal_relaxation_times": {"field along a": -0.407, "field along c": 1.16, "mean": 0.117}}}, "largest_change_of_a_component_with_finer_meshes_and_sheets_in_r²SCAN": {"equal_mean_free_paths": {"1e-10_m3_C": 0.001, "percent_of_the_largest_component": 0.1}, "equal_relaxation_times": {"1e-10_m3_C": 0.001, "percent_of_the_largest_component": 0.1}}}, "copper_calculated_likewise": {"Hall_coefficient_at_295_K_1e-10_m3_C": {"with_the_phonons'_scattering": {"r²SCAN": -0.399, "PBEsol": -0.389, "RPBE": -0.477}, "equal_mean_free_paths": {"r²SCAN": -0.357, "PBEsol": -0.358, "LAK": -0.35, "HSE06": -0.375}, "equal_relaxation_times": {"r²SCAN": -0.452, "PBEsol": -0.453, "LAK": -0.444, "HSE06": -0.472}}, "transverse_magnetoresistance_at_100_T_nm_percent": {"r²SCAN": 0.027, "PBEsol": 0.027, "LAK": 0.027, "HSE06": 0.028}}, "structure_in_r²SCAN": {"conventional_cell": {"lengths_A": [3.0025, 3.0025, 3.9042], "angles_deg": [90.0, 90.0, 90.0]}, "primitive_vectors_A": [[3.0025, 0.0, 0.0], [0.0, 3.0025, 0.0], [0.0, 0.0, 3.9042]], "fractional_sites": [["Pt", 0.0, 0.0, 0.0], ["Hg", 0.5, 0.5, 0.5]]}, "notes_on_the_results": {"doubts": ["The mean Hall coefficient's sign depends on the scattering: r²SCAN's for equal paths is the opposite of that for the phonons' own scattering in r²SCAN, PBEsol and RPBE, and so may be wrong.", "In r²SCAN its bands' parts of the mean Hall coefficient for equal paths nearly cancel, so unequal scattering could change even its sign."]}, "run_times": ["r²SCAN relaxation of the crystal, with a search for lower electronic states, in our DFT code (2 atoms): 26 s on 32 vCPUs (AMD EPYC).", "r²SCAN Fermi sheets at 295 K, with their orbits in a magnetic field, in our DFT code (2 atoms): 132 s on 16 vCPUs (Intel Xeon).", "r²SCAN Fermi sheets at 0 K, with their orbits in a magnetic field, in our DFT code, 2 runs (2 atoms): 17 to 37 s each on 16 vCPUs (AMD EPYC 9755, Intel Xeon).", "PBEsol Fermi sheets at 295 K, with their orbits in a magnetic field, in our DFT code (2 atoms): 72 s on 16 vCPUs (AMD EPYC).", "LAK Fermi sheets at 295 K, with their orbits in a magnetic field, in our DFT code (2 atoms): 43 s on 16 vCPUs (Intel Xeon).", "HSE06 Fermi sheets at 295 K, with their orbits in a magnetic field, in our DFT code (2 atoms): 105 s on 16 vCPUs (Intel Xeon).", "r²SCAN with spin–orbit coupling Fermi sheets at 295 K, with their orbits in a magnetic field, in our DFT code (2 atoms): 73 s on 16 vCPUs (Intel Xeon).", "r²SCAN phonons and their Hall coefficient, in our DFT code (2 atoms): 916 s on 32 vCPUs (AMD EPYC 9755).", "PBEsol relaxation of the crystal, with a search for lower electronic states, in our DFT code (2 atoms): 17 s on 32 vCPUs (AMD EPYC).", "PBEsol phonons and their Hall coefficient, in our DFT code (2 atoms): 267 s on 32 vCPUs (Intel Xeon).", "RPBE relaxation of the crystal, with a search for lower electronic states, in our DFT code (2 atoms): 30 s on 32 vCPUs (Intel Xeon).", "RPBE phonons and their Hall coefficient, in our DFT code (2 atoms): 428 s on 32 vCPUs (Intel Xeon)."]}